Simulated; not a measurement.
{"material": "amorphous SiO₂/largely crystalline HfO₂ with an oxide layer of 75% Pm and 25% W", "family": "dipole layers between amorphous silica and largely crystalline hafnia", "design": {"dopant": "W", "codopant": "Pm", "share": 75}, "added_cations_1e14_per_cm2": {"Pm": 5.44, "W": 1.81}, "method": "Learned potentials made this structure. NEP89 quenched the two films, and PET-MAD relaxed them, and then, with every mass set to 25 u, melted the middle of the stack at 5000 K, held it at 3200 K for 4.5 ps, cooled it to 1400 K in 9 ps and then to 100 K, and relaxed it. r²SCAN in our DFT code at 500 eV (PAW, Γ point, dipole correction) then relaxed it for up to 12 steps, towards 0.12 eV/Å. Atoms tagged 0 stayed where the potentials put them, and those tagged 2 moved as one body. The undoped stacks' and crystalline oxides' values were calculated beforehand in our DFT code, with the same PAW files. A threshold shift is the vacuum step of a blank, which is the same stack with a layer of HfO₂, less this stack's. The learned potential is poor for open 4f shells, so it melted La in place of Pm, and only the DFT relaxation tells the two apart. There Pm is trivalent, with its 4f electrons held in the core, so their levels are left out of the gap.", "check_against_measurements": "This method missed its check: for six elements, differences between mean shifts were 0.32 V off, where 0.25 was allowed and predicting no change gives 0.44. That supports a large change's direction, and not its size. The other quantities are unchecked. No measured shift was compared for Pm. No measured shift was compared for W.", "limits": "There is no silicon channel, gate metal or fixed charge, and the layer was put at the interface by hand. The potentials have no explicit long-range electrostatics. PET-MAD's energies favour large dipoles more than r²SCAN's do, so it probably exaggerates differences between layers. The slab's free faces can set its gap. The melt's height is fixed by an assumed volume for each oxide, which the added thickness mostly repeats.", "note": "This is one small glass. Its step scatters from glass to glass by 0.6 to 1.2 V, depending on the layer, so only the mean of many is a prediction. A state's shares are as our DFT code divides it among the atoms, and another division would give other shares.", "caution": "Some of these results are doubtful; see the notes after them.", "zero_of_the_shifts": "The blank only adds HfO₂ to HfO₂, which should shift nothing, yet its vacuum step lies 0.26 ± 0.05 V from that of the stack with no layer, for an unknown cause. So the zero of these shifts is unsure by about that much, and those from the blank were mostly more negative than the measured ones.", "threshold_shift_of_all_cells_V": {"mean": -0.418, "standard_error": 0.075, "cells": 128, "mean_from_the_stack_with_no_layer": -0.153}, "r2SCAN": {"vacuum_step_hafnia_less_silica_eV": -1.567, "slab_gap_eV": 3.525, "highest_filled_state_shares": {"O": 0.94, "Si": 0.03, "Hf": 0.0, "Pm": 0.03, "W": 0.0}, "lowest_empty_state_shares": {"O": 0.39, "Si": 0.01, "Hf": 0.01, "Pm": 0.05, "W": 0.54}, "threshold_shift_V": -0.255, "largest_force_left_eV_per_angstrom": 0.554, "dopants": {"Pm": {"effective_coordination_number": 5.3, "oxygen_bond_angstrom": 2.343, "share_of_its_oxygens_on_Si": 0.28, "share_of_its_oxygens_on_Hf": 0.48}, "W": {"effective_coordination_number": 4.47, "oxygen_bond_angstrom": 1.836, "share_of_its_oxygens_on_Si": 0.3, "share_of_its_oxygens_on_Hf": 0.1}}, "Si_O_Si_bridges": 43, "oxygens_on_one_Si": 10, "O_O_bonds": 0}, "structure_from_the_learned_potentials": {"cell_angstrom": [10.5, 10.5, 30.0], "elements": "O O Si O O O O O O Si Si Si Si O O Si O Si O O O Si Si O O Si O O Si O O O O Si O Si Si O O Si O O O O O O O O Si O O O Si O O O O Si Si Si Si O Si Si O O O O O Si O O Hf O O Hf O Hf Hf O O O Hf Hf O O Hf O Hf O Hf O O O Hf O Hf O O O O O Hf O O O O O O O O O O O O O O O O Hf O O Hf Hf O O O Hf O O Hf Hf O O O Hf O O Hf Hf O Hf Hf Hf Pm O O O Pm O O O O Pm O O O W O O W O Pm O Pm O Pm", "tags": "11001001010010001110111011101010100111100110100101100101011000010011101021212121212121112222221211111221222211121111211111121122221122221221212211111111111111111111111", "positions_angstrom": [[9.882, 2.076, 17.056], [4.291, 8.786, 9.938], [0.344, 5.976, 6.328], [9.718, 9.804, 5.517], [2.122, 4.996, 12.294], [4.152, 6.838, 8.015], [7.251, 0.693, 5.401], [9.261, 5.013, 11.889], [0.529, 8.757, 7.636], [6.767, 9.945, 11.524], [0.458, 9.596, 9.008], [3.5, 6.407, 6.588], [3.587, 5.239, 11.757], [6.832, 5.11, 6.878], [0.654, 3.058, 8.06], [5.507, 4.121, 6.747], [6.859, 10.247, 9.927], [9.281, 8.618, 11.245], [8.055, 5.435, 9.318], [6.113, 8.684, 8.021], [2.996, 2.226, 8.952], [4.257, 3.117, 9.509], [8.197, 5.715, 10.894], [4.323, 5.068, 6.132], [0.172, 8.272, 12.086], [1.464, 9.293, 11.782], [8.174, 2.954, 15.472], [5.189, 3.599, 8.255], [1.351, 2.036, 9.09], [5.562, 2.706, 5.875], [6.694, 5.534, 11.454], [8.28, 10.356, 7.605], [6.348, 0.749, 12.354], [6.818, 10.139, 8.288], [4.544, 0.043, 5.485], [1.041, 0.597, 14.129], [8.988, 1.559, 15.77], [5.695, 8.796, 12.012], [9.596, 9.253, 9.807], [5.759, 1.071, 6.038], [3.595, 9.379, 7.636], [3.946, 6.77, 11.424], [5.119, 2.27, 10.63], [9.48, 6.137, 7.258], [0.978, 2.333, 10.595], [8.721, 3.647, 7.609], [3.735, 7.748, 5.626], [1.583, 9.337, 10.168], [0.486, 8.895, 6.002], [7.012, 5.594, 14.149], [8.467, 7.289, 11.04], [1.92, 6.02, 6.806], [4.563, 8.34, 8.44], [6.653, 3.277, 12.678], [1.916, 9.595, 5.557], [3.802, 4.411, 10.373], [0.292, 7.362, 5.432], [4.239, 8.318, 11.463], [5.596, 2.153, 12.18], [8.717, 0.44, 6.133], [3.476, 9.358, 6.007], [0.119, 4.393, 5.85], [10.071, 3.192, 6.844], [6.338, 4.866, 12.872], [9.642, 1.796, 6.132], [0.574, 0.648, 8.632], [2.969, 8.97, 12.278], [0.942, 0.11, 12.574], [4.376, 2.198, 13.263], [8.234, 5.179, 7.746], [8.264, 9.574, 12.067], [5.866, 0.78, 7.634], [6.6, 5.87, 23.072], [10.047, 3.04, 20.637], [4.852, 6.983, 22.781], [6.759, 6.718, 18.878], [6.599, 4.497, 24.544], [4.849, 4.271, 20.399], [1.353, 3.206, 24.172], [6.666, 5.209, 17.186], [3.102, 4.497, 24.543], [6.609, 0.329, 21.003], [8.352, 8.456, 24.168], [10.074, 1.621, 19.116], [1.354, 9.712, 22.585], [1.09, 0.296, 18.896], [8.345, 4.229, 20.554], [10.066, 0.331, 20.902], [3.1, 5.87, 23.07], [3.101, 9.747, 24.544], [10.101, 0.623, 23.068], [10.101, 4.5, 24.545], [3.102, 2.056, 24.599], [6.602, 7.306, 24.597], [1.318, 9.527, 20.413], [1.353, 4.461, 22.588], [8.277, 4.143, 17.092], [8.525, 5.484, 18.943], [1.228, 8.039, 18.932], [3.114, 9.483, 17.28], [3.014, 6.777, 16.961], [8.35, 4.461, 22.589], [8.352, 3.206, 24.172], [8.272, 0.399, 19.003], [10.102, 2.058, 24.596], [3.1, 7.306, 24.594], [4.852, 1.735, 22.782], [10.102, 7.309, 24.596], [5.148, 2.926, 18.823], [4.036, 8.217, 14.966], [6.015, 7.756, 17.268], [8.35, 9.711, 22.584], [6.618, 3.077, 20.907], [10.071, 8.327, 20.802], [5.264, 0.198, 18.798], [3.098, 0.29, 20.868], [8.351, 6.986, 22.78], [2.988, 5.645, 20.874], [6.419, 8.337, 20.218], [6.633, 1.7, 19.456], [3.327, 8.348, 20.254], [6.671, 5.619, 20.806], [8.335, 9.441, 20.417], [6.601, 0.62, 23.071], [1.167, 2.974, 18.73], [3.132, 3.154, 20.474], [10.101, 9.749, 24.538], [1.352, 8.456, 24.168], [4.851, 9.708, 22.587], [1.353, 1.738, 22.781], [10.104, 6.906, 19.372], [1.365, 4.138, 20.448], [4.852, 4.459, 22.586], [6.602, 2.056, 24.598], [6.602, 9.747, 24.543], [4.852, 8.454, 24.17], [8.156, 2.959, 18.809], [8.351, 1.737, 22.78], [3.101, 0.62, 23.072], [2.933, 6.776, 19.097], [1.351, 6.986, 22.779], [4.862, 9.595, 20.522], [10.1, 5.872, 23.072], [4.852, 3.205, 24.17], [1.305, 4.39, 16.625], [10.111, 5.6, 20.954], [1.976, 1.939, 13.97], [1.804, 10.011, 15.029], [0.486, 3.446, 12.392], [2.389, 2.194, 16.41], [8.477, 8.013, 18.848], [4.776, 1.306, 15.806], [7.961, 0.352, 16.037], [6.034, 9.903, 16.645], [4.778, 5.846, 19.004], [9.665, 5.418, 16.555], [0.485, 4.585, 14.485], [2.554, 8.434, 15.946], [3.806, 4.069, 15.387], [10.076, 1.139, 14.574], [3.584, 2.346, 15.005], [1.014, 7.549, 15.449], [9.73, 6.254, 14.281], [4.702, 4.975, 12.973], [5.177, 6.11, 15.724], [1.27, 5.521, 18.875], [3.113, 1.529, 18.606]]}, "structure_after_r2SCAN": {"cell_angstrom": [10.5, 10.5, 30.0], "elements": "O O Si O O O O O O Si Si Si Si O O Si O Si O O O Si Si O O Si O O Si O O O O Si O Si Si O O Si O O O O O O O O Si O O O Si O O O O Si Si Si Si O Si Si O O O O O Si O O Hf O O Hf O Hf Hf O O O Hf Hf O O Hf O Hf O Hf O O O Hf O Hf O O O O O Hf O O O O O O O O O O O O O O O O Hf O O Hf Hf O O O Hf O O Hf Hf O O O Hf O O Hf Hf O Hf Hf Hf Pm O O O Pm O O O O Pm O O O W O O W O Pm O Pm O Pm", "tags": "11001001010010001110111011101010100111100110100101100101011000010011101021212121212121112222221211111221222211121111211111121122221122221221212211111111111111111111111", "positions_angstrom": [[9.331, 1.514, 16.71], [4.321, 8.859, 9.921], [0.344, 5.976, 6.328], [9.718, 9.804, 5.517], [2.056, 5.237, 12.19], [4.152, 6.838, 8.015], [7.251, 0.693, 5.401], [9.168, 4.973, 11.863], [0.529, 8.757, 7.636], [6.771, 9.904, 11.519], [0.458, 9.596, 9.008], [3.5, 6.407, 6.588], [3.553, 5.287, 11.683], [6.832, 5.11, 6.878], [0.654, 3.058, 8.06], [5.507, 4.121, 6.747], [6.877, 10.223, 9.924], [9.262, 8.561, 11.217], [8.001, 5.405, 9.315], [6.113, 8.684, 8.021], [2.991, 2.208, 8.857], [4.242, 3.054, 9.473], [8.093, 5.698, 10.887], [4.323, 5.068, 6.132], [0.163, 8.105, 11.965], [1.439, 9.135, 11.661], [7.554, 2.472, 15.227], [5.189, 3.599, 8.255], [1.362, 2.027, 9.077], [5.562, 2.706, 5.875], [6.612, 5.48, 11.49], [8.28, 10.356, 7.605], [6.302, 0.698, 12.33], [6.818, 10.139, 8.288], [4.544, 0.043, 5.485], [0.67, 0.457, 13.834], [8.504, 1.13, 15.356], [5.698, 8.746, 12.015], [9.594, 9.241, 9.801], [5.759, 1.071, 6.038], [3.595, 9.379, 7.636], [4.06, 6.739, 11.232], [5.058, 2.126, 10.546], [9.48, 6.137, 7.258], [1.05, 2.323, 10.591], [8.721, 3.647, 7.609], [3.735, 7.748, 5.626], [1.619, 9.189, 10.059], [0.486, 8.895, 6.002], [6.87, 5.398, 14.197], [8.369, 7.272, 11.012], [1.92, 6.02, 6.806], [4.563, 8.34, 8.44], [6.372, 3.206, 12.654], [1.916, 9.595, 5.557], [3.784, 4.299, 10.424], [0.292, 7.362, 5.432], [4.255, 8.302, 11.41], [5.418, 2.017, 12.125], [8.717, 0.44, 6.133], [3.476, 9.358, 6.007], [0.119, 4.393, 5.85], [10.071, 3.192, 6.844], [6.179, 4.784, 12.877], [9.642, 1.796, 6.132], [0.574, 0.648, 8.632], [2.94, 8.878, 12.207], [0.795, -0.021, 12.292], [4.112, 1.97, 13.108], [8.234, 5.179, 7.746], [8.268, 9.531, 12.056], [5.866, 0.78, 7.634], [5.806, 5.492, 22.698], [9.248, 2.665, 20.254], [4.058, 6.606, 22.408], [5.99, 6.349, 18.484], [5.805, 4.119, 24.171], [4.059, 3.958, 20.046], [0.559, 2.829, 23.799], [5.895, 4.883, 16.858], [2.308, 4.12, 24.169], [5.839, -0.024, 20.636], [7.558, 8.079, 23.794], [9.321, 1.225, 18.723], [0.56, 9.334, 22.212], [0.357, -0.085, 18.592], [7.58, 3.864, 20.177], [9.193, -0.05, 20.491], [2.306, 5.492, 22.696], [2.307, 9.369, 24.17], [9.308, 0.246, 22.694], [9.307, 4.122, 24.171], [2.308, 1.679, 24.225], [5.808, 6.929, 24.223], [0.554, 9.112, 20.051], [0.559, 4.083, 22.215], [7.51, 3.838, 16.697], [7.741, 5.122, 18.575], [0.437, 7.642, 18.594], [2.354, 8.906, 17.164], [2.254, 6.258, 16.573], [7.556, 4.084, 22.216], [7.558, 2.828, 23.798], [7.37, -0.016, 18.497], [9.308, 1.681, 24.223], [2.307, 6.928, 24.221], [4.058, 1.357, 22.408], [9.308, 6.932, 24.222], [4.342, 2.6, 18.512], [3.271, 7.765, 14.657], [5.336, 7.457, 16.874], [7.556, 9.333, 22.21], [5.857, 2.737, 20.568], [9.269, 7.949, 20.428], [4.462, -0.104, 18.483], [2.323, -0.078, 20.522], [7.557, 6.608, 22.407], [2.223, 5.28, 20.499], [5.637, 7.99, 19.822], [5.83, 1.394, 19.124], [2.535, 7.981, 19.916], [5.894, 5.265, 20.444], [7.545, 9.08, 20.026], [5.807, 0.243, 22.698], [0.424, 2.564, 18.418], [2.353, 2.79, 20.16], [9.307, 9.372, 24.164], [0.559, 8.079, 23.795], [4.057, 9.33, 22.214], [0.559, 1.36, 22.408], [9.324, 6.524, 18.99], [0.59, 3.765, 20.098], [4.058, 4.081, 22.213], [5.808, 1.679, 24.224], [5.808, 9.37, 24.17], [4.058, 8.076, 23.797], [7.386, 2.587, 18.382], [7.557, 1.36, 22.407], [2.307, 0.243, 22.699], [2.16, 6.435, 18.69], [0.557, 6.609, 22.406], [4.078, 9.228, 20.152], [9.306, 5.494, 22.699], [4.058, 2.828, 23.796], [0.75, 3.967, 16.437], [9.324, 5.226, 20.582], [1.642, 1.797, 13.786], [1.341, 9.815, 14.78], [0.556, 3.65, 12.224], [2.026, 1.902, 16.242], [7.708, 7.662, 18.455], [4.378, 0.758, 15.575], [7.632, -0.221, 15.456], [5.854, 9.647, 16.622], [4.02, 5.535, 18.661], [9.086, 4.957, 16.335], [0.208, 4.374, 14.345], [1.841, 8.15, 15.652], [3.629, 3.638, 15.266], [9.678, 0.973, 14.172], [3.276, 1.959, 14.851], [0.203, 7.425, 15.307], [9.24, 5.956, 14.249], [4.549, 5.048, 13.03], [4.405, 5.866, 15.42], [0.532, 5.13, 18.529], [2.353, 1.173, 18.427]]}, "notes_on_the_results": {"known_limit": "Where our DFT code holds a lanthanide's 4f shell in the core, it uses pslibrary's PAW files with an added f projector. That projector was set by agreement with VASP, so a repeat in VASP isn't wholly independent. "}, "run_times": ["melt and quench of 2 cells with the learned potential PET-MAD, 64 runs (167 atoms): 3,200 to 5,192 s each on 4 vCPUs (AMD EPYC, Intel Xeon).", "r²SCAN relaxation in our DFT code, 128 runs (167 atoms): 168 to 844 s each on 16 vCPUs (AMD EPYC, Intel Xeon).", "HSE06 single point in our DFT code, 4 runs (167 atoms): 476 to 1,114 s each on 16 vCPUs (AMD EPYC, Intel Xeon)."]}